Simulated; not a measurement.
{"formula": "KAg2SbS4", "space_group": "I-42m", "property": "each d shell's own U and V, and the gap and moments with them", "method": {"name": "linear response for U and V in r²SCAN, starting from the crystal as relaxed in r²SCAN+rVV10", "program": "dft", "settings": {"element": "Ag"}, "run_in": "r²SCAN+U+V", "as_run": ["Linear response in the DFT code, in r²SCAN, gives this crystal no U. Ag has a full d shell, with every orbital at least 98% filled, and a full shell barely responds to a shift of its levels, so that a U from it would mean nothing."], "in_general": "U, the repulsion within a d shell, and V, that with the ligands' p shells, come from their occupations' response to shifted levels, self-consistently in r²SCAN, on the ground state's structure and magnetic order. A U belongs to its functional and orbitals, here the 2+ ions'. Gaps missed measured ones by 0.4 eV on average in chlorides, bromides and chalcogenides, and 1 in oxides. MnF₂'s is over 3 eV too narrow. The DFT code calculates the states, their responses and each U and V. Our own scripts take means, gaps and orbitals' shares from its outputs, and the middle of any V that it gives only as a range."}, "structure": {"cell": {"a": 6.865, "c": 8.349}, "sites": [["K", "2a", 0, 0, 0], ["Ag", "4d", 0, 0.5, 0.25], ["Sb", "2b", 0, 0, 0.5], ["S", "8i", 0.1996, 0.1996, 0.3409]], "relaxed_in": "r²SCAN+rVV10", "starting_structure": "a measured one from the Crystallography Open Database"}, "values": {"mean_U_by_linear_response_in_r²SCAN_in_eV": null, "mean_V_to_the_ligands_by_linear_response_in_r²SCAN_in_eV": null, "band_gap_by_r²SCAN+U+V_in_eV": null, "band_gap_by_r²SCAN+U_with_its_own_U_and_no_V_in_eV": null, "largest_moment_of_an_atom_by_r²SCAN+U+V_in_μB": null}, "notes_on_the_results": {"notes": ["Linear response in the DFT code, in r²SCAN, gives this crystal no U. Ag has a full d shell, with every orbital at least 98% filled, and a full shell barely responds to a shift of its levels, so that a U from it would mean nothing."]}, "run_times": {"this_calculation": ["r²SCAN+U+V ground state (8 atoms, 2×2×2 k-mesh): 7 s on 4 vCPUs (Intel Xeon)."]}}